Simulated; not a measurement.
{"formula": "LiCaGaF6", "space_group": "P-31c", "property": "elastic stiffness", "method": {"name": "r²SCAN, from the stresses under strains of about 1% with the atoms relaxed, at 0 K", "program": "dft", "known_error": "In our tests of r²SCAN on semiconductors and insulators without moments, the bulk modulus was typically 6% from the measured one (167 crystals), and the shear modulus 4%, mostly too high (57)."}, "notes": ["The constants are the independent ones, in Voigt's notation, with x along a and y in the plane of a and b.", "The first three moduli are a polycrystal's, as Hill's means of Reuss's and Voigt's bounds, and they give the sound speeds and the Debye temperature. The hydrostatic bulk modulus is a single crystal's, in the limit of zero pressure. The minimum conductivity is Cahill's estimate of what vibrations alone would carry in the same solid fully disordered, at high temperature, and isn't the crystal's.", "An elastically stable crystal can still have unstable vibrations.", "The remaining notes are on the crystal's structure and ground state.", "The gap of a halide in r²SCAN is typically 25 to 35% too narrow, by our tests."], "values": {"bulk_modulus_GPa": 71.1, "shear_modulus_GPa": 35.1, "young_modulus_GPa": 90.4, "poisson_ratio": 0.29, "elastically_stable": true, "elastic_constants_GPa": {"C11": 115, "C12": 46.5, "C13": 53.6, "C33": 103, "C44": 49.4, "C15": 16.9}, "density_g_per_cm3": 3.53, "hydrostatic_bulk_modulus_GPa": 71.1, "bulk_modulus_bounds_GPa": [71.1, 71.1], "shear_modulus_bounds_GPa": [31.6, 38.5], "universal_anisotropy_index": 1.1, "bulk_over_shear_modulus": 2.03, "young_moduli_along_x_y_z_GPa": [73.9, 73.9, 66.9], "linear_compressibilities_along_x_y_z_per_TPa": [4.52, 4.52, 5.02], "longitudinal_sound_speed_km_per_s": 5.78, "transverse_sound_speed_km_per_s": 3.15, "mean_sound_speed_km_per_s": 3.52, "debye_temperature_K": 456, "minimum_lattice_thermal_conductivity_W_per_m_K": 1.3}, "structure": {"cell": {"a": 5.065, "c": 9.771}, "sites": [["Li", "2c", "1/3", "2/3", 0.25], ["Ca", "2b", 0, 0, 0], ["Ga", "2d", "2/3", "1/3", 0.25], ["F", "12i", 0.017, 0.3665, 0.6407]], "relaxed_in": "r²SCAN", "starting_structure": "a calculated one from the Materials Project"}, "ground_state": {"method": "r²SCAN", "program": "dft", "energy_above_hull_meV_per_atom": 0, "magnetic_order": "none"}, "run_times": {"this_property": ["r²SCAN relaxation in a fixed cell for the elastic constants, 5 runs (18 atoms, 108 k-points): from 7 s (1 step) to 16 s (5 steps) on 16 vCPUs (AMD EPYC), summing to 60 s."]}}